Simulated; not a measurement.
{"formula": "WB", "space_group": "I4_1/amd", "property": "electron–phonon coupling and superconductivity", "method": {"name": "Harmonic phonons and their coupling to the electrons by linear response in r²SCAN, without spin–orbit coupling, and then the isotropic Eliashberg equations, with an assumed μ* of 0.13, the conventional value (arXiv:cond-mat/9604124), which we take at the phonons' root mean square energy", "program": "dft", "known_error": "In our tests on 39 superconductors it gave 0.3 to 5.5 times the measured transition temperature, and typically 1.3 times, on 20 its λ was typically 1.5 times the value inferred from experiment, and a few metals that hardly superconduct, or don't, got transitions of up to 12 K."}, "notes": ["The mesh of phonons stands for a supercell 14 Å wide. The electrons' smearing of 0.4 eV, with which the phonons were calculated, can hide a weak charge-density wave. For the sums over the Fermi surface, the phonons and their coupling were interpolated onto a much denser mesh.", "Spin–orbit coupling is left out, which may matter with W.", "Our own script gets the gap at 0 K, which is Δ and not 2Δ, from the isotropic transition by Mitrović's fit, the coherence length from that gap, and the penetration depth from λ and the plasma energy, as means over directions for a crystal without defects."], "values": {"electron_phonon_coupling_lambda": 0.47, "lambda_by_the_element_that_moves": {"W": 0.37, "B": 0.1}, "three_lowest_branches_share_of_lambda_percent": 25, "most_strongly_coupled_share_of_the_zone_that_gives_half_of_lambda_percent": 46, "superconducting_temperature_K": 1.2, "superconducting_temperature_at_other_mu_star_K": {"0.10": 2.3, "0.16": 0.6}, "superconducting_temperature_anisotropic_K": 1.4, "superconducting_temperature_by_mcmillans_formula_K": 1.5, "superconducting_temperature_by_allen_and_dynes_formula_K": 1.5, "superconducting_gap_meV": 0.19, "gap_spread_percent": 48, "london_penetration_depth_nm": 40, "coherence_length_nm": 530, "sommerfeld_coefficient_with_phonon_enhancement_mJ_per_K2_per_mol_of_formula_units": 1.9, "states_of_both_spins_at_fermi_level_per_eV_per_atom": 0.28, "plasma_energy_eV": 5.9, "root_mean_square_fermi_speed_1e6_m_per_s": 0.7, "coupling_weighted_logarithmic_mean_phonon_energy_meV": 25, "coupling_weighted_root_mean_square_phonon_energy_meV": 37, "lambda_times_mean_square_phonon_energy_meV2": 630, "phonon_energy_below_which_half_of_lambda_lies_meV": 20, "highest_phonon_energy_meV": 86}, "measured": ["The measured superconducting critical temperature is 4.3 K, by magnetic measurements (Kayhan et al., Solid State Sciences, 2012).", "Measured: Sommerfeld coefficient 1.06 mJ/(K²·mol of atoms).", "Measured: superconducting temperature 4.3 K."], "structure": {"origin_choice": 2, "cell": {"a": 3.129, "c": 16.891}, "sites": [["W", "8e", 0, 0.25, 0.0719], ["B", "8e", 0, 0.25, 0.2188]], "relaxed_in": "r²SCAN", "starting_structure": "a measured one from the Crystallography Open Database"}, "ground_state": {"method": "r²SCAN", "program": "dft", "energy_above_hull_meV_per_atom": 0, "magnetic_order": "none"}, "notes_on_the_results": {"notes": ["The anisotropic transition temperature is from equations that let the gap vary over the Fermi surface, and follow the density of states away from the Fermi level. At a quarter of that temperature, the middle 90% of the states at the Fermi level have gaps of 0.16 to 0.26 meV, a spread of 48% of their mean.", "With an eighth of the points on the mesh for the Fermi surface, λ comes out within 1%, and the transition within 0.1 K. The full mesh's density of states is within 3% of the converged one. The phonons' own mesh wasn't refined. The phonons were calculated directly at none of the wavevectors that would double the primitive cell, so an instability there could be missed."]}, "run_times": {"this_property": ["r²SCAN single point, 2 runs (8 atoms): 5 s (100 k-points) and 8 s (1,024 k-points) on 4 vCPUs (AMD EPYC).", "r²SCAN relaxation (8 atoms, 576 k-points, 5 steps): 10 s on 4 vCPUs (AMD EPYC).", "r²SCAN DFPT electron–phonon coupling with its ground state, Boltzmann resistivity and Eliashberg equations (8 atoms, 200 k-points, 25-point q-mesh, 5,400-point fine k- and q-mesh): 58 min on 16 vCPUs (AMD EPYC).", "Together these used 15 vCPU-hours."]}}